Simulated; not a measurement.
{"material": "amorphous Hf₄₉Si₃₉Zr₁₂ oxide", "family": "amorphous high-κ oxides", "design": {"base": "Hf", "second": "Zr", "second_percent": 12, "third": "Si", "third_percent": 39, "fourth": null, "fourth_percent": 0, "nitrogen": 0}, "nominal_atomic_percent": {"Hf": 16.33, "O": 66.67, "Si": 13.0, "Zr": 4.0}, "method": "One cell of this glass, which learned potentials quenched from the melt and DFT then relaxed. One cell's values scatter about the glass's. Springs kept the hot anions from pairing. So fast a quench leaves more disorder than a real glass has, and the composition may really crystallise or unmix. VASP then calculated the cells in r²SCAN+rVV10 at one k-point, without spin. A cell counts as relaxed if no force is over 0.15 eV/Å. A learned potential proposes how the ions follow a strain or a field, and directions in which it slides are pinned. That can leave one cell's modulus a fifth too high. The moduli are Voigt's averages, an upper bound. Neighbours are counted within 1.32 times the cation's usual distance to its three nearest anions, and their means are over the cations. The mean bond length averages each kind of bond's median. The formation energy is from the elements' crystals and molecules, whose runs had their own cutoff and k-meshes, with no correction. The electrons' responses are plain r²SCAN's. The spectrum is of independent electrons on a finer mesh, with the empty bands raised by HSE06's shift. Tauc's line is fitted where α is 30,000 to 200,000 per cm, and no gap is given where it ends well below the cells' lowest transitions. The index is at 633 nm, from ε∞ in a finite field, with that spectrum's dispersion.", "check_against_measurements": {"summary": "Against measurements on dense films and bulk glasses of oxides and oxynitrides, this method's mean error, and its root-mean-square error in a change, were: density 1% low and 5% (45 cases); Young's modulus 18% low and 21% (29 cases); index 1% high and 3% (34 cases); dielectric constant κ 3% low and 37% (76 cases); Tauc gap 13% low and 23% (31 cases, and 1 with no value). Over amorphous materials of all sorts, they were 1% high and 2% for 50 bond lengths, and 1% high and 13% for 53 coordination numbers. No formation energy or thermal conductivity was compared.", "properties": {"density": {"bar": "met", "least_change_taken_as_resolved": "12%"}, "Young's modulus": {"bar": "missed, with an error in a change of 21% (23% among films), against a bar of 11% and 64% for predicting no change", "least_change_taken_as_resolved": "26%"}, "refractive index": {"bar": "missed, with an error in a change of 4.1% among films, against a bar of 3.5% and 19% for predicting no change", "least_change_taken_as_resolved": "7%"}, "dielectric constant κ": {"bar": "missed, with an error in a change of 37% (45% among films), against a bar of 15% and 90% for predicting no change", "least_change_taken_as_resolved": "57%"}, "Tauc gap": {"bar": "missed, with an error in a change of 23%, against a bar of 9% and 39% for predicting no change", "least_change_taken_as_resolved": "26%"}, "mean bond length": {"bar": "missed, with an error in a change of 2.7% among films, against a bar of 2% and 22% for predicting no change", "least_change_taken_as_resolved": "4%"}, "mean coordination number": {"bar": "missed, with an error in a change of 13% (15% among films), against a bar of 10% and 69% for predicting no change", "least_change_taken_as_resolved": "17%"}}}, "atoms_in_the_cell": {"Hf": 16, "O": 66, "Si": 13, "Zr": 4}, "density_g_per_cm3": 5.599, "youngs_modulus_gpa": 82.795, "mean_coordination": 5.152, "mean_bond_length_angstrom": 1.937, "formation_energy_ev_per_atom": -3.37, "static_dielectric_constant": 10.117, "refractive_index": 1.8, "tauc_gap_ev": 5.763, "bulk_modulus_gpa": 68.001, "shear_modulus_gpa": 31.916, "electronic_dielectric_constant": 3.169, "hse06_gap_between_levels_at_gamma_ev": 6.054, "failures": [], "structure_from_the_learned_potential": {"cubic_cell_side_angstrom": 11.176, "positions_angstrom": {"Hf": [[2.349, 5.308, 0.948], [5.532, 5.758, 9.924], [2.169, 8.693, 2.55], [10.574, 5.091, 10.717], [5.484, 2.693, 8.861], [0.752, 9.186, 5.573], [5.301, 10.979, 10.442], [2.627, 4.376, 8.727], [7.594, 6.261, 1.678], [7.14, 10.983, 7.795], [6.15, 7.99, 7.501], [2.984, 7.68, 7.929], [2.745, 3.285, 3.559], [5.436, 1.81, 5.342], [8.639, 2.248, 10.109], [4.15, 9.954, 5.634]], "O": [[6.528, 6.701, 6.075], [5.267, 0.093, 4.407], [10.749, 7.91, 7.134], [1.355, 7.548, 4.526], [2.686, 1.326, 2.973], [9.483, 4.988, 7.403], [3.725, 9.431, 3.723], [4.813, 1.827, 10.649], [6.176, 9.722, 9.09], [9.777, 9.555, 5.531], [2.608, 10.324, 1.371], [4.726, 4.466, 8.395], [9.11, 4.796, 1.16], [2.822, 7.098, 1.647], [5.415, 10.473, 1.09], [3.83, 4.134, 1.898], [5.353, 1.775, 2.421], [1.285, 4.716, 10.232], [1.344, 3.557, 1.609], [9.846, 3.11, 5.721], [7.454, 3.279, 8.184], [3.169, 2.485, 8.219], [6.994, 1.026, 9.545], [6.902, 4.242, 2.068], [1.211, 10.155, 3.926], [0.179, 5.343, 5.635], [1.869, 5.138, 3.603], [4.381, 8.104, 6.5], [0.699, 10.47, 10.751], [3.337, 0.571, 6.161], [6.257, 3.895, 10.465], [4.212, 3.24, 4.854], [9.052, 3.119, 3.219], [7.199, 6.007, 8.607], [7.296, 2.312, 5.049], [0.35, 6.177, 0.959], [8.937, 7.164, 5.413], [9.767, 0.699, 4.257], [10.382, 9.495, 8.989], [0.27, 0.134, 6.029], [6.038, 9.903, 6.497], [9.167, 7.411, 1.344], [10.646, 2.898, 11.017], [10.333, 6.757, 9.569], [1.423, 8.048, 9.098], [8.963, 4.289, 9.754], [8.126, 8.769, 7.483], [0.262, 8.547, 2.066], [7.978, 4.791, 4.932], [10.612, 6.326, 3.328], [7.137, 6.82, 3.487], [4.74, 7.377, 8.914], [6.238, 6.633, 0.37], [3.641, 5.203, 10.541], [5.772, 1.323, 7.3], [0.018, 1.318, 1.909], [0.707, 3.513, 7.488], [2.44, 5.891, 7.516], [3.368, 10.694, 10.104], [1.896, 1.494, 0.068], [8.801, 0.408, 6.874], [9.73, 0.69, 9.712], [1.383, 2.393, 4.933], [0.875, 0.533, 8.47], [2.292, 9.301, 6.711], [8.044, 2.275, 0.821]], "Si": [[10.641, 7.183, 1.93], [10.693, 4.219, 6.587], [8.194, 4.732, 8.364], [0.669, 2.304, 0.815], [9.263, 8.289, 6.476], [11.022, 8.005, 8.841], [9.817, 0.072, 5.708], [7.596, 6.348, 4.952], [8.535, 3.286, 4.756], [2.153, 11.05, 11.121], [0.72, 6.026, 4.289], [8.363, 3.5, 1.831], [11.021, 10.927, 9.444]], "Zr": [[5.36, 3.149, 1.074], [1.774, 1.569, 7.005], [4.298, 0.05, 2.583], [0.597, 0.906, 3.742]]}}, "structure_relaxed_by_dft": {"cubic_cell_side_angstrom": 11.125, "positions_angstrom": {"Hf": [[2.324, 5.273, 0.961], [5.488, 5.722, 9.885], [2.17, 8.658, 2.526], [10.514, 5.064, 10.674], [5.416, 2.659, 8.806], [0.757, 9.154, 5.556], [5.301, 10.904, 10.409], [2.61, 4.355, 8.693], [7.543, 6.245, 1.673], [7.111, 10.936, 7.759], [6.128, 7.938, 7.494], [2.97, 7.677, 7.935], [2.743, 3.281, 3.56], [5.404, 1.799, 5.264], [8.555, 2.256, 10.043], [4.147, 9.888, 5.615]], "O": [[6.499, 6.641, 6.068], [5.292, 0.034, 4.398], [10.726, 7.871, 7.104], [1.364, 7.523, 4.492], [2.682, 1.324, 2.962], [9.452, 4.973, 7.369], [3.714, 9.373, 3.704], [4.783, 1.79, 10.642], [6.181, 9.662, 9.066], [9.743, 9.509, 5.505], [2.613, 10.294, 1.357], [4.706, 4.454, 8.337], [9.073, 4.781, 1.158], [2.822, 7.07, 1.617], [5.441, 10.442, 1.121], [3.812, 4.1, 1.883], [5.326, 1.816, 2.55], [1.268, 4.669, 10.195], [1.306, 3.525, 1.605], [9.82, 3.072, 5.712], [7.413, 3.262, 8.136], [3.182, 2.455, 8.199], [6.922, 1.029, 9.499], [6.873, 4.234, 2.084], [1.226, 10.111, 3.907], [0.203, 5.313, 5.591], [1.851, 5.131, 3.514], [4.36, 8.042, 6.486], [0.681, 10.43, 10.703], [3.346, 0.582, 6.092], [6.22, 3.858, 10.415], [4.173, 3.262, 4.884], [9.051, 3.095, 3.198], [7.154, 5.992, 8.576], [7.279, 2.28, 5.019], [0.346, 6.163, 0.948], [8.91, 7.117, 5.389], [9.71, 0.682, 4.21], [10.307, 9.46, 8.94], [0.279, 0.141, 5.986], [6.017, 9.84, 6.485], [9.109, 7.39, 1.294], [10.563, 2.879, 10.953], [10.249, 6.725, 9.525], [1.406, 8.034, 9.11], [8.897, 4.283, 9.716], [8.096, 8.725, 7.455], [0.261, 8.536, 2.042], [7.962, 4.757, 4.896], [10.542, 6.323, 3.303], [7.102, 6.812, 3.477], [4.709, 7.362, 8.92], [6.187, 6.61, 0.371], [3.613, 5.147, 10.49], [5.752, 1.32, 7.232], [0.013, 1.254, 1.853], [0.73, 3.506, 7.46], [2.416, 5.894, 7.512], [3.367, 10.614, 10.037], [1.896, 1.5, 0.028], [8.772, 0.421, 6.848], [9.651, 0.7, 9.637], [1.364, 2.395, 4.894], [0.868, 0.533, 8.421], [2.295, 9.282, 6.703], [7.958, 2.274, 0.815]], "Si": [[10.577, 7.177, 1.9], [10.663, 4.203, 6.554], [8.149, 4.721, 8.317], [0.649, 2.281, 0.785], [9.23, 8.243, 6.449], [10.96, 7.972, 8.816], [9.771, 0.075, 5.67], [7.561, 6.31, 4.934], [8.518, 3.251, 4.734], [2.149, 11.002, 11.049], [0.717, 6.013, 4.241], [8.329, 3.483, 1.827], [10.95, 10.891, 9.396]], "Zr": [[5.352, 3.107, 1.093], [1.782, 1.562, 6.96], [4.299, 0.043, 2.597], [0.592, 0.897, 3.693]]}}, "run_times": ["melt and quench on the learned potential PET-MAD-S 1.6 (with VASP's single points, to correct its pressure), 6 runs (99 to 102 atoms): 5,709 to 7,127 s each on 4 vCPUs (AMD EPYC).", "r²SCAN+rVV10 relaxation in VASP, 6 runs (99 to 102 atoms): 304 to 971 s each on 16 vCPUs (AMD EPYC).", "r²SCAN response to a field in VASP, 4 runs (99 to 102 atoms): 1,502 to 1,985 s each on 16 vCPUs (AMD EPYC).", "r²SCAN response to a field in VASP (again, by damped steps, as the Born charges had missed their sum rule) (99 atoms): 3,483 s on 16 vCPUs (AMD EPYC).", "r²SCAN+rVV10 force constants in VASP, 4 runs (99 to 102 atoms): 409 to 1,217 s each on 16 vCPUs (AMD EPYC).", "r²SCAN+rVV10 elastic constants in VASP, 6 runs (99 to 102 atoms): 888 to 1,549 s each on 16 vCPUs (AMD EPYC, Intel Xeon).", "HSE06 levels in VASP, 4 runs (99 to 102 atoms): 180 to 236 s each on 16 vCPUs (AMD EPYC).", "r²SCAN optical spectrum in VASP, 4 runs (99 to 102 atoms): 550 to 723 s each on 16 vCPUs (AMD EPYC, Intel Xeon)."]}